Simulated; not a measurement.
{"series": "A free film of tetragonal (P4₂/nmc) Hf0.5Zr0.5O2 with (100) faces, 8 layers of cations thick, at its crystal's own lattice, with n × (NH3 taken up) on each face of the cell", "what_changes": "the number n", "about": "These values are gathered from the members' own records, and the series may have further members that aren't given here. A pair of members is compared in the methods that have both. The methods disagree on it if two put it in opposite orders, each by more than any stated margin, and it's otherwise too close to tell if one is within that margin. Signs are counted likewise. A percentage is null where the mean size is within the margin. Agreement between methods doesn't show that they're right.", "quantities": [{"quantity": "the mean surface energy of its two faces, against free NH3 at 0 K, in J/m²", "methods_and_checks": ["Single points, in VASP unless another code is named, on r²SCAN+rVV10 structures that the learned potential PET-MAD searched, at 0 K with static nuclei. One-shot HSE06 is HSE06's energy and levels on r²SCAN+rVV10's orbitals, without self-consistency. r²SCAN+rVV10's adsorption energies of water, with no vibrations, against 10 heats measured on oxides' powders: 39% off on average (our mark is 25%), and 10 are too large in size; the changes between them are 59% off (mark 50%), and 26 of 33 go the right way. This missed our marks. r²SCAN+rVV10's adsorption energies of water and ammonia, with no vibrations, against 6 from thermal desorption off single faces of TiO2 and MgO: 24% off on average (our mark is 25%), and 5 are too large in size; the changes between them are 40% off (mark 50%), and 6 of 6 go the right way. This met our marks. r²SCAN+rVV10's surface energies with water, against 7 measured on powders: 62% off on average (our mark is 25%), and 0 are too large in size; the changes between them are 92% off (mark 50%), and 13 of 17 go the right way. This missed our marks. A search with twice the effort, from another seed, found a lower form, by over 0.02 J/m², in 3 of 34 films with an ending or moved ions that keep their phase. The largest gain was 0.09 J/m², or 8% of their mean surface energy. The records give the forms so found, but a film with no such start may have missed as much."], "members": [{"member": "n = 1", "note": "A film that we count as having left this phase is 0.09 J/m² lower in r²SCAN+rVV10. The bare film that its change counts from is only metastable, 0.30 J/m² over one that has left the phase, in r²SCAN+rVV10.", "r²SCAN+rVV10": 1.174, "r²SCAN": 0.99, "PBEsol": 0.895, "LDA": 0.964, "one-shot HSE06": 0.905}, {"member": "n = 3", "note": "The bare film that its change counts from is only metastable, 0.30 J/m² over one that has left the phase, in r²SCAN+rVV10. Some of its molecules are on no cation, and its levels depend on how those are turned, so they aren't compared.", "r²SCAN+rVV10": 0.35, "r²SCAN": 0.3, "PBEsol": 0.221, "LDA": 0.028, "one-shot HSE06": 0.348}], "agreement": {"margin": 0.02, "all methods": {"on_each_member's_sign": {"agree": 2, "disagree": 0}, "on_each_pair's_order": {"agree": 1, "disagree": 0}}, "r²SCAN against r²SCAN+rVV10": {"on_each_member's_sign": {"agree": 2, "disagree": 0}, "on_each_pair's_order": {"agree": 1, "disagree": 0}, "mean_difference": -0.117, "mean_absolute_difference_as_percent_of_the_mean_size": 15.4, "mean_absolute_difference_in_changes_between_members_as_percent_of_their_mean_size": 16.3}, "PBEsol against r²SCAN+rVV10": {"on_each_member's_sign": {"agree": 2, "disagree": 0}, "on_each_pair's_order": {"agree": 1, "disagree": 0}, "mean_difference": -0.204, "mean_absolute_difference_as_percent_of_the_mean_size": 26.8, "mean_absolute_difference_in_changes_between_members_as_percent_of_their_mean_size": 18.2}, "LDA against r²SCAN+rVV10": {"on_each_member's_sign": {"agree": 2, "disagree": 0}, "on_each_pair's_order": {"agree": 1, "disagree": 0}, "mean_difference": -0.266, "mean_absolute_difference_as_percent_of_the_mean_size": 34.9, "mean_absolute_difference_in_changes_between_members_as_percent_of_their_mean_size": 13.6}, "one-shot HSE06 against r²SCAN+rVV10": {"on_each_member's_sign": {"agree": 2, "disagree": 0}, "on_each_pair's_order": {"agree": 1, "disagree": 0}, "mean_difference": -0.135, "mean_absolute_difference_as_percent_of_the_mean_size": 17.8, "mean_absolute_difference_in_changes_between_members_as_percent_of_their_mean_size": 32.4}}}, {"quantity": "the film's energy over the compound's usual crystal, against free NH3 at 0 K, in meV per cation", "methods_and_checks": ["Single points, in VASP unless another code is named, on r²SCAN+rVV10 structures that the learned potential PET-MAD searched, at 0 K with static nuclei. One-shot HSE06 is HSE06's energy and levels on r²SCAN+rVV10's orbitals, without self-consistency. r²SCAN+rVV10's adsorption energies of water, with no vibrations, against 10 heats measured on oxides' powders: 39% off on average (our mark is 25%), and 10 are too large in size; the changes between them are 59% off (mark 50%), and 26 of 33 go the right way. This missed our marks. r²SCAN+rVV10's adsorption energies of water and ammonia, with no vibrations, against 6 from thermal desorption off single faces of TiO2 and MgO: 24% off on average (our mark is 25%), and 5 are too large in size; the changes between them are 40% off (mark 50%), and 6 of 6 go the right way. This met our marks. r²SCAN+rVV10's surface energies with water, against 7 measured on powders: 62% off on average (our mark is 25%), and 0 are too large in size; the changes between them are 92% off (mark 50%), and 13 of 17 go the right way. This missed our marks. A search with twice the effort, from another seed, found a lower form, by over 0.02 J/m², in 3 of 34 films with an ending or moved ions that keep their phase. The largest gain was 0.09 J/m², or 8% of their mean surface energy. The records give the forms so found, but a film with no such start may have missed as much."], "members": [{"member": "n = 1", "note": "A film that we count as having left this phase is 0.09 J/m² lower in r²SCAN+rVV10. The bare film that its change counts from is only metastable, 0.30 J/m² over one that has left the phase, in r²SCAN+rVV10.", "r²SCAN+rVV10": 434.4, "r²SCAN": 400.1, "PBEsol": 365.7, "LDA": 363.5, "one-shot HSE06": 387.4}, {"member": "n = 3", "note": "The bare film that its change counts from is only metastable, 0.30 J/m² over one that has left the phase, in r²SCAN+rVV10. Some of its molecules are on no cation, and its levels depend on how those are turned, so they aren't compared.", "r²SCAN+rVV10": 195.7, "r²SCAN": 200.4, "PBEsol": 170.5, "LDA": 92.6, "one-shot HSE06": 226.3}], "agreement": {"margin": 3.0, "all methods": {"on_each_member's_sign": {"agree": 2, "disagree": 0}, "on_each_pair's_order": {"agree": 1, "disagree": 0}}, "r²SCAN against r²SCAN+rVV10": {"on_each_member's_sign": {"agree": 2, "disagree": 0}, "on_each_pair's_order": {"agree": 1, "disagree": 0}, "mean_difference": -14.8, "mean_absolute_difference_as_percent_of_the_mean_size": 6.2, "mean_absolute_difference_in_changes_between_members_as_percent_of_their_mean_size": 16.3}, "PBEsol against r²SCAN+rVV10": {"on_each_member's_sign": {"agree": 2, "disagree": 0}, "on_each_pair's_order": {"agree": 1, "disagree": 0}, "mean_difference": -46.9, "mean_absolute_difference_as_percent_of_the_mean_size": 14.9, "mean_absolute_difference_in_changes_between_members_as_percent_of_their_mean_size": 18.2}, "LDA against r²SCAN+rVV10": {"on_each_member's_sign": {"agree": 2, "disagree": 0}, "on_each_pair's_order": {"agree": 1, "disagree": 0}, "mean_difference": -87.0, "mean_absolute_difference_as_percent_of_the_mean_size": 27.6, "mean_absolute_difference_in_changes_between_members_as_percent_of_their_mean_size": 13.5}, "one-shot HSE06 against r²SCAN+rVV10": {"on_each_member's_sign": {"agree": 2, "disagree": 0}, "on_each_pair's_order": {"agree": 1, "disagree": 0}, "mean_difference": -8.2, "mean_absolute_difference_as_percent_of_the_mean_size": 12.3, "mean_absolute_difference_in_changes_between_members_as_percent_of_their_mean_size": 32.5}}}, {"quantity": "the energy of the change from the bare film, against free NH3 at 0 K, in eV for each (NH3 taken up)", "methods_and_checks": ["Single points, in VASP unless another code is named, on r²SCAN+rVV10 structures that the learned potential PET-MAD searched, at 0 K with static nuclei. One-shot HSE06 is HSE06's energy and levels on r²SCAN+rVV10's orbitals, without self-consistency. r²SCAN+rVV10's adsorption energies of water, with no vibrations, against 10 heats measured on oxides' powders: 39% off on average (our mark is 25%), and 10 are too large in size; the changes between them are 59% off (mark 50%), and 26 of 33 go the right way. This missed our marks. r²SCAN+rVV10's adsorption energies of water and ammonia, with no vibrations, against 6 from thermal desorption off single faces of TiO2 and MgO: 24% off on average (our mark is 25%), and 5 are too large in size; the changes between them are 40% off (mark 50%), and 6 of 6 go the right way. This met our marks. r²SCAN+rVV10's surface energies with water, against 7 measured on powders: 62% off on average (our mark is 25%), and 0 are too large in size; the changes between them are 92% off (mark 50%), and 13 of 17 go the right way. This missed our marks. A search with twice the effort, from another seed, found a lower form, by over 0.02 J/m², in 3 of 34 films with an ending or moved ions that keep their phase. The largest gain was 0.09 J/m², or 8% of their mean surface energy. The records give the forms so found, but a film with no such start may have missed as much."], "members": [{"member": "n = 1", "note": "A film that we count as having left this phase is 0.09 J/m² lower in r²SCAN+rVV10. The bare film that its change counts from is only metastable, 0.30 J/m² over one that has left the phase, in r²SCAN+rVV10.", "r²SCAN+rVV10": -1.683, "r²SCAN": -1.52, "PBEsol": -1.515, "LDA": -2.009, "one-shot HSE06": -1.479}, {"member": "n = 3", "note": "The bare film that its change counts from is only metastable, 0.30 J/m² over one that has left the phase, in r²SCAN+rVV10. Some of its molecules are on no cation, and its levels depend on how those are turned, so they aren't compared.", "r²SCAN+rVV10": -1.197, "r²SCAN": -1.039, "PBEsol": -1.026, "LDA": -1.392, "one-shot HSE06": -0.923}], "agreement": {"margin": 0.03, "all methods": {"on_each_member's_sign": {"agree": 2, "disagree": 0}, "on_each_pair's_order": {"agree": 1, "disagree": 0}}, "r²SCAN against r²SCAN+rVV10": {"on_each_member's_sign": {"agree": 2, "disagree": 0}, "on_each_pair's_order": {"agree": 1, "disagree": 0}, "mean_difference": 0.161, "mean_absolute_difference_as_percent_of_the_mean_size": 11.1, "mean_absolute_difference_in_changes_between_members_as_percent_of_their_mean_size": 1.0}, "PBEsol against r²SCAN+rVV10": {"on_each_member's_sign": {"agree": 2, "disagree": 0}, "on_each_pair's_order": {"agree": 1, "disagree": 0}, "mean_difference": 0.17, "mean_absolute_difference_as_percent_of_the_mean_size": 11.8, "mean_absolute_difference_in_changes_between_members_as_percent_of_their_mean_size": 0.6}, "LDA against r²SCAN+rVV10": {"on_each_member's_sign": {"agree": 2, "disagree": 0}, "on_each_pair's_order": {"agree": 1, "disagree": 0}, "mean_difference": -0.26, "mean_absolute_difference_as_percent_of_the_mean_size": 18.1, "mean_absolute_difference_in_changes_between_members_as_percent_of_their_mean_size": 27.0}, "one-shot HSE06 against r²SCAN+rVV10": {"on_each_member's_sign": {"agree": 2, "disagree": 0}, "on_each_pair's_order": {"agree": 1, "disagree": 0}, "mean_difference": 0.239, "mean_absolute_difference_as_percent_of_the_mean_size": 16.6, "mean_absolute_difference_in_changes_between_members_as_percent_of_their_mean_size": 14.4}}}, {"quantity": "the mean surface stress, in N/m", "methods_and_checks": ["Single points, in VASP unless another code is named, on r²SCAN+rVV10 structures that the learned potential PET-MAD searched, at 0 K with static nuclei. One-shot HSE06 is HSE06's energy and levels on r²SCAN+rVV10's orbitals, without self-consistency. It hasn't been checked against measurements. A search with twice the effort, from another seed, found a lower form, by over 0.02 J/m², in 3 of 34 films with an ending or moved ions that keep their phase. The largest gain was 0.09 J/m², or 8% of their mean surface energy. The records give the forms so found, but a film with no such start may have missed as much."], "members": [{"member": "n = 1", "note": "A film that we count as having left this phase is 0.09 J/m² lower in r²SCAN+rVV10. The bare film that its change counts from is only metastable, 0.30 J/m² over one that has left the phase, in r²SCAN+rVV10.", "r²SCAN+rVV10": -0.07}, {"member": "n = 3", "note": "The bare film that its change counts from is only metastable, 0.30 J/m² over one that has left the phase, in r²SCAN+rVV10. Some of its molecules are on no cation, and its levels depend on how those are turned, so they aren't compared.", "r²SCAN+rVV10": 1.7}]}]}